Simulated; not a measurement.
{"formula": "Na2UTe2O10", "space_group": "C2/m", "property": "phonon spectrum", "method": {"name": "harmonic phonons by finite displacements in r²SCAN", "program": "The DFT code for the forces and phonopy 4.13 for the interpolation, with our own scripts for the force constants and sums", "known_error": "In our tests of r²SCAN on insulators without moments, the highest optical frequency at Γ, without any longitudinal shift, was typically 1.3% from the measured one (91 crystals) and the entropy at 298 K 1.2% (62), with nine in ten within about 6 and 4%, but one soft polar mode was 30% too low."}, "notes": ["The force constants are from frozen waves at 6 distinct wavevectors, on a superlattice that is at least 7 Å across.", "The LO–TO splitting is from Born charges and ε∞ found by perturbation theory with r²SCAN.", "The optical frequencies at Γ are without the shift of the longitudinal modes.", "On a superlattice under 10 Å across the displacements may be off by 5% or more, since it has few of the long waves on which they rest.", "The sums over the modes are given whether or not the crystal survives to each temperature, and leave out anharmonicity and thermal expansion.", "An instability between the calculated wavevectors could be missed, as could a weak one to a uniform strain.", "The Debye temperature is that of a Debye spectrum with the same mean frequency, and can lie far from the usual one, which rests on the sound waves.", "The dispersion's lines are in the reciprocal axes of the conventional cell, and run from Γ up to the wave that doubles the primitive cell. A point with * is interpolated, which is least sure for the lowest branches, and can make a real mode imaginary. At ζ = 0 the longitudinal modes have their shift for that direction. On a superlattice under 10 Å across, a low mode with * can be off by half or more, as one was in our test of HfVGe. Here the interpolation may well make the lowest modes too soft.", "Wavevectors q are in the reciprocal axes of the conventional cell.", "The vibrations are calculated without spin–orbit coupling, which can shift them with such heavy atoms.", "The remaining notes are on the crystal's structure and ground state.", "Where empty 5f levels set the gap, that in r²SCAN can be far narrower than a hybrid functional's, and we haven't tested it against measurement.", "With spin–orbit coupling a gap in r²SCAN is usually too narrow, so it needn't be nearer the real one than the gap without."], "caution": "Some of these results are doubtful; see the notes after them.", "values": {"has_imaginary_modes": false, "highest_frequency_cm-1": 910, "optical_frequencies_at_gamma_cm-1": [69, 94, 94, 113, 124, 132, 146, 147, 152, 158, 164, 177, 206, 218, 223, 225, 237, 252, 257, 285, 286, 289, 323, 325, 326, 336, 349, 411, 425, 434, 556, 558, 595, 688, 691, 691, 699, 724, 810, 817, 838, 838], "highest_longitudinal_frequency_at_gamma_cm-1": 896, "frequencies_at_zone_boundary_cm-1": {"q = (1, 0, 0)": [27, 35, 52, 74, 79, 95, 114, 117, 141, 145, 147, 148, 174, 184, 200, 208, 209, 217, 222, 234, 248, 264, 287, 290, 290, 321, 324, 325, 337, 350, 402, 425, 434, 556, 570, 604, 689, 691, 691, 693, 710, 811, 819, 849, 910], "q = (0, 0, 1/2)": [31, 42, 51, 73, 86, 101, 116, 120, 142, 145, 148, 151, 154, 159, 173, 212, 219, 222, 227, 236, 257, 269, 271, 285, 308, 324, 324, 336, 350, 382, 407, 429, 430, 558, 562, 680, 691, 691, 708, 710, 718, 807, 826, 833, 838], "q = (1, 0, 1/2)": [39, 40, 56, 77, 84, 117, 119, 125, 128, 139, 146, 149, 166, 168, 185, 203, 208, 222, 227, 236, 259, 264, 278, 286, 299, 322, 324, 333, 354, 363, 391, 429, 430, 544, 587, 650, 660, 691, 691, 695, 715, 811, 830, 833, 906], "q = (1/2, 1/2, 0)": [62, 89, 94, 95, 97, 114, 124, 132, 134, 148, 155, 167, 174, 191, 197, 210, 214, 233, 243, 243, 255, 269, 273, 273, 313, 314, 333, 334, 397, 408, 420, 507, 536, 547, 558, 587, 606, 616, 692, 756, 776, 786, 816, 827, 852], "q = (1/2, 1/2, 1/2)": [76, 78, 88, 90, 103, 113, 116, 133, 137, 158, 158, 163, 178, 196, 199, 201, 209, 234, 238, 249, 251, 272, 277, 294, 307, 309, 311, 340, 396, 408, 421, 507, 536, 540, 560, 587, 603, 626, 691, 766, 766, 787, 814, 827, 852]}, "dispersion_cm-1": {"(ζ, 0, 0)": {"ζ = 0": [0, 0, 0, 69, 94, 95, 113, 125, 132, 146, 147, 152, 161, 177, 198, 218, 218, 223, 225, 237, 252, 257, 285, 286, 289, 323, 325, 326, 336, 352, 411, 425, 434, 558, 567, 602, 688, 691, 691, 701, 724, 810, 826, 838, 895], "ζ = 1/2*": [19, 24, 35, 69, 90, 95, 114, 120, 137, 146, 147, 148, 168, 181, 200, 213, 214, 221, 222, 235, 250, 261, 285, 287, 292, 322, 325, 325, 336, 351, 406, 425, 434, 556, 569, 603, 687, 691, 691, 698, 717, 811, 820, 846, 903], "ζ = 1": [27, 35, 52, 74, 79, 95, 114, 117, 141, 145, 147, 148, 174, 184, 200, 208, 209, 217, 222, 234, 248, 264, 287, 290, 290, 321, 324, 325, 337, 350, 402, 425, 434, 556, 570, 604, 689, 691, 691, 693, 710, 811, 819, 849, 910]}, "(0, ζ, 0)": {"ζ = 0": [0, 0, 0, 69, 94, 94, 114, 124, 132, 146, 147, 152, 158, 164, 177, 206, 218, 223, 225, 237, 252, 262, 285, 289, 311, 323, 326, 336, 349, 363, 411, 425, 556, 558, 585, 595, 688, 691, 699, 724, 744, 810, 817, 838, 838], "ζ = 1/2*": [63, 89, 94, 95, 99, 114, 126, 128, 134, 150, 156, 168, 171, 191, 202, 208, 210, 235, 242, 243, 255, 269, 271, 274, 314, 314, 333, 334, 398, 408, 420, 507, 536, 547, 558, 587, 606, 616, 692, 756, 774, 789, 813, 828, 852], "ζ = 1": [27, 35, 52, 74, 79, 95, 114, 117, 141, 145, 147, 148, 174, 184, 200, 208, 209, 217, 222, 234, 248, 264, 287, 290, 290, 321, 324, 325, 337, 350, 402, 425, 434, 556, 570, 604, 689, 691, 691, 693, 710, 811, 819, 849, 910]}, "(0, 0, ζ)": {"ζ = 0": [0, 0, 0, 69, 94, 94, 113, 125, 132, 146, 147, 152, 160, 175, 177, 211, 218, 223, 225, 237, 257, 259, 286, 289, 304, 323, 325, 336, 349, 380, 411, 425, 434, 558, 562, 688, 691, 691, 692, 711, 724, 810, 819, 838, 838], "ζ = 1/4*": [19, 31, 42, 68, 86, 102, 115, 122, 136, 145, 148, 152, 158, 168, 175, 212, 219, 222, 226, 236, 257, 262, 281, 286, 307, 324, 325, 336, 350, 381, 409, 426, 433, 558, 562, 682, 691, 691, 701, 711, 722, 809, 822, 836, 838], "ζ = 1/2": [31, 42, 51, 73, 86, 101, 116, 120, 142, 145, 148, 151, 154, 159, 173, 212, 219, 222, 227, 236, 257, 269, 271, 285, 308, 324, 324, 336, 350, 382, 407, 429, 430, 558, 562, 680, 691, 691, 708, 710, 718, 807, 826, 833, 838]}}, "density_of_states": {"bin_width_cm-1": 50, "percent_of_modes": [2, 8, 13, 12, 11, 9, 9, 4, 3, 1, 3, 4, 3, 4, 2, 4, 6, 2, 0]}, "mean_frequency_cm-1": 356, "mean_frequency_by_element_cm-1": {"Na": 158, "U": 154, "Te": 246, "O": 438}, "debye_temperature_of_the_mean_frequency_K": 683, "widest_gap_cm-1": 9, "branch_groups": [{"branches": 41, "range_cm-1": [0, 776], "kinetic_energy_percent": {"O": 64, "Na": 15, "Te": 14}}, {"branches": 4, "range_cm-1": [785, 910], "kinetic_energy_percent": {"O": 91}}], "zero_point_energy_meV_per_atom": 66.2, "vibrational_free_energy_meV_per_atom": {"50 K": 66, "100 K": 64, "200 K": 53, "298 K": 35, "600 K": -58, "1000 K": -236}, "vibrational_entropy_J_per_K_mol_atoms": {"50 K": 1.8, "100 K": 6.0, "200 K": 14.6, "298 K": 21.5, "600 K": 36.4, "1000 K": 48.5}, "isochoric_heat_capacity_J_per_K_mol_atoms": {"50 K": 3.6, "100 K": 9.0, "200 K": 15.6, "298 K": 19.0, "600 K": 23.0, "1000 K": 24.2}, "isochoric_specific_heat_at_298_K_J_per_g_K": 0.408, "mean_on_site_force_constant_N_per_m": {"Na": 38, "U": 733, "Te": 702, "O": 234}, "rms_displacement_along_one_axis_at_298_K_Å": null, "rms_displacement_along_one_axis_at_0_K_Å": null, "rms_displacement_by_axis_at_298_K_Å": null}, "structure": {"cell": {"a": 12.559, "b": 3.894, "c": 8.565, "beta": 91.88}, "sites": [["Na", "4i", 0.282, 0, 0.2128], ["U", "2a", 0, 0, 0], ["Te", "4i", 0.4337, 0, 0.6477], ["O", "4i", 0.0486, 0, 0.3109], ["O", "4i", 0.1435, 0, 0.9816], ["O", "4i", 0.2943, 0, 0.693], ["O", "4i", 0.416, 0, 0.422], ["O", "4i", 0.4997, 0, 0.8544]], "relaxed_in": "r²SCAN", "starting_structure": "a calculated one from the Open Quantum Materials Database"}, "ground_state": {"method": "r²SCAN", "program": "dft", "energy_above_hull_meV_per_atom": 28, "magnetic_order": "none"}, "notes_on_the_results": {"notes": ["The zone's boundary is listed only where a wave doubles the cell. The softest mode there has 38% of its kinetic energy on Te, 35% on U and 22% on O, and moves the atoms mostly along b.", "Every element moves unusually far, at least in one direction, so the interpolation may have made a sound branch too soft. So the displacements are unsettled and may be far off, and the sums at 50 to 200 K are less sure than the rest."]}, "run_times": {"this_property": ["r²SCAN single point (15 atoms, 128 k-points): 19 s on 4 vCPUs (AMD EPYC).", "r²SCAN single point, 130 runs: from 10 s (15 atoms, 128 k-points) to 34 s (30 atoms, 64 k-points) on 16 vCPUs, summing to 44 min.", "r²SCAN DFPT permittivity and Born charges with their ground state (15 atoms, 96 k-points, 256-point k-mesh for the field's response in a reduced basis): 3.0 min on 16 vCPUs (AMD EPYC).", "phonopy, phonon spectrum and thermal properties from given force constants (15 atoms): 7 s on 4 vCPUs (AMD EPYC).", "phonopy, phonon density of states from given force constants (15 atoms): 4 s on 4 vCPUs (AMD EPYC).", "phonopy, phonon dispersion from given force constants (15 atoms): 1 s on 4 vCPUs (AMD EPYC).", "Together these used 12 vCPU-hours."]}}